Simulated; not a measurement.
{"formula": "Pd5AuP", "space_group": "P4/mmm", "property": "electric field gradients and quadrupole couplings", "method": {"name": "r²SCAN", "program": "dft", "known_error": "These runs use's own PAW data, which differ from the ground state's."}, "notes": ["The gradients are for atoms at rest. Vzz is the tensor's principal value of largest size. A coupling is the size of eQVzz/h, for the isotope's tabulated quadrupole moment Q (Stone, IAEA, INDC(NDS)-0833, 2021). A site's number counts its element's sites in the structure's order.", "Spin–orbit coupling is left out, which can move the gradients at and beside Au. In our tests it moved some heavy elements' by next to nothing, and Bi's in Bi₂Se₃ by over half."], "caution": "Some of these results are doubtful; see the notes after them.", "structure": {"cell": {"a": 3.928, "c": 6.966}, "sites": [["Pd", "1a", 0, 0, 0], ["Pd", "4i", 0, 0.5, 0.3011], ["Au", "1c", 0.5, 0.5, 0], ["P", "1d", 0.5, 0.5, 0.5]], "relaxed_in": "r²SCAN", "starting_structure": "a calculated one from the Alexandria database"}, "values": {"sites": {"Pd1": {"Vzz_1e21_V_per_m2": null}, "Pd2": {"Vzz_1e21_V_per_m2": null}, "Au": {"Vzz_1e21_V_per_m2": 6.86, "asymmetry": 0.0, "Vzz_axis": "along c", "isotope": "197Au", "quadrupole_coupling_size_MHz": 90.8, "highest_NQR_line_MHz": 45.4}, "P": {"Vzz_1e21_V_per_m2": 0.93, "asymmetry": 0.0}}}, "ground_state": {"method": "r²SCAN", "program": "dft", "energy_above_hull_meV_per_atom": 13, "magnetic_order": "none"}, "notes_on_the_results": {"notes": ["In 10²¹ V/m², Vzz comes out as +0.29 (asymmetry 0.00) at Pd1 and +4.18 (asymmetry 0.82) at Pd2. That isn't given as a value, since it's what is left of large parts that cancel, on which our codes have disagreed.", "By Löwdin's projections in the DFT code, Au's d orbitals hold 9.72 electrons, and dxy + dx²−y² − (dxz + dyz)/2 − dz² is +0.01, with z along the axis of Vzz. These counts move charge from anions to cations, so they compare only between sites with like neighbours, and to about 0.03 electron. A positive imbalance makes Vzz more positive, but uneven p orbitals, which aren't counted, often outweigh it.", "The gradient at Au is less sure than the known error says. Those of linear gold(I) were 11 to 38% too small, and those of square-planar gold(III) up to 1.9 mm/s off, most of all where the measured one is near zero.", "At P, a coarser mesh of k-points may change the gradient by up to a quarter, or by 0.04 × 10²¹ V/m² where it is small.", "Where the asymmetry is near 1, Vzz's sign and axis say little.", "The remaining notes are on the crystal's structure and ground state.", "The crystal lies 13 meV per atom above another structure of this formula, one built by analogy in space group P4/mmm too but with its atoms arranged differently."]}, "run_times": {"this_property": ["r²SCAN single point with electric field gradients (7 atoms, 3,600 k-points): 86 s on 4 vCPUs (Intel Xeon).", "r²SCAN single point with electric field gradients on a coarser k-mesh as a check (7 atoms, 1,728 k-points): 33 s on 4 vCPUs (Intel Xeon).", "r²SCAN single point (7 atoms, 810 k-points): 21 s on 4 vCPUs (AMD EPYC).", "Together these used 9.3 vCPU-minutes."]}}